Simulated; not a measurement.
{"formula": "Sc2W3O12", "space_group": "Pbcn", "property": "elastic stiffness", "method": {"name": "r²SCAN, from the stresses under strains of about 1% with the atoms relaxed, at 0 K", "program": "dft", "known_error": "In our tests of r²SCAN on semiconductors and insulators without moments, the bulk modulus was typically 6% from the measured one (167 crystals), and the shear modulus 4%, mostly too high (57)."}, "notes": ["The constants are the independent ones, in Voigt's notation, with x along a and y in the plane of a and b.", "The first three moduli are a polycrystal's, as Hill's means of Reuss's and Voigt's bounds, and they give the sound speeds and the Debye temperature. The hydrostatic bulk modulus is a single crystal's, in the limit of zero pressure. The minimum conductivity is Cahill's estimate of what vibrations alone would carry in the same solid fully disordered, at high temperature, and isn't the crystal's.", "An elastically stable crystal can still have unstable vibrations.", "The values leave out spin–orbit coupling.", "The remaining notes are on the crystal's structure and ground state.", "In a wide-gap oxide of Ti, V, Nb, Ta, Mo or W, the gap in r²SCAN is typically 0 to 15% below the measured edge of absorption, by our tests."], "structure": {"cell": {"a": 13.365, "b": 9.621, "c": 9.718}, "sites": [["Sc", "8d", 0.119, 0.2493, 0.0342], ["W", "4c", 0, 0.9755, 0.25], ["W", "8d", 0.1444, 0.3959, 0.3809], ["O", "8d", 0.0275, 0.3216, 0.4247], ["O", "8d", 0.0604, 0.1301, 0.8742], ["O", "8d", 0.0904, 0.0828, 0.1689], ["O", "8d", 0.1397, 0.4219, 0.9081], ["O", "8d", 0.1692, 0.3634, 0.2044], ["O", "8d", 0.2392, 0.3212, 0.4853]], "relaxed_in": "r²SCAN", "starting_structure": "a measured one from the Crystallography Open Database"}, "values": {"bulk_modulus_GPa": 35.2, "shear_modulus_GPa": 25.0, "young_modulus_GPa": 60.6, "poisson_ratio": 0.21, "elastically_stable": true, "elastic_constants_GPa": {"C11": 51.5, "C12": 6.5, "C13": 2.1, "C22": 95.5, "C23": 45.9, "C33": 92.6, "C44": 35.1, "C55": 18.2, "C66": 17.8}, "density_g_per_cm3": 4.43, "hydrostatic_bulk_modulus_GPa": 31.6, "bulk_modulus_bounds_GPa": [31.6, 38.7], "shear_modulus_bounds_GPa": [23.4, 26.6], "universal_anisotropy_index": 0.9, "bulk_over_shear_modulus": 1.41, "young_moduli_along_x_y_z_GPa": [51.0, 72.2, 70.5], "linear_compressibilities_along_x_y_z_per_TPa": [18.4, 5.55, 7.63], "longitudinal_sound_speed_km_per_s": 3.93, "transverse_sound_speed_km_per_s": 2.37, "mean_sound_speed_km_per_s": 2.62, "debye_temperature_K": 296, "minimum_lattice_thermal_conductivity_W_per_m_K": 0.69}, "measured": ["Measured: density 4440 kg/m³.", "Measured: density 4.49 g/cm³."], "ground_state": {"method": "r²SCAN", "program": "dft", "energy_above_hull_meV_per_atom": 0, "magnetic_order": "none"}, "run_times": {"this_property": ["r²SCAN relaxation in a fixed cell for the elastic constants, 7 runs (68 atoms, 3×3×3 k-mesh): from 44 s (3 steps) to 2.1 min (6 steps) on 16 vCPUs (AMD EPYC), summing to 11 min."]}}